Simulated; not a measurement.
{"formula": "CsSCN", "space_group": "Pnma", "property": "orbital make-up of the electronic states", "method": {"name": "r²SCAN+rVV10, with Löwdin's projections of the states", "program": "our DFT code", "known_error": "In our tests on 61 crystals, our DFT code and VASP agreed within 0.05 eV on a centre and 1 point on a share nine times in ten, but another choice of orbitals often changes a share by 10 to 60% of itself, and typically moves a centre by 0.1 eV, or by 0.3 for an early metal's d and 0.7 for a metal's p."}, "notes": ["Our DFT code projects the states on free atoms' orbitals, made orthogonal by Löwdin's method, and our own script averages over energy, so counts and shares are approximate.", "A shell's centre is the mean energy of the middle 80% of its filled states, over all its element's atoms, and its marks are the means around their 10% and 90% points. Its count includes its share of the bonds, so a formally empty shell has one too.", "What a shell has below the lowest energy that is counted, as in the 2s bands of N, O and F, is left out, so its count can be short.", "Energies are from the valence-band top, and states are counted down to −12 eV, or −17 for Cs 5p. A shell may have gaps between its marks, so its centre is a mean and needn't be a level. Weight in a distant band can pull a mark far out, and the centre too.", "The shares of the highest filled and the lowest empty state are means over any states that are degenerate with them. Those within 0.3 eV can differ, since a flatter band nearby can outweigh that state.", "The rest of the states lies in shells that aren't named, such as most elements' outer s, or in no orbital, as between the atoms. Most metals' empty p shells aren't projected on, so their neighbours' counts and shares take in part of that weight.", "The empty d shell of Cs isn't projected on, so the other atoms' shares take in part of that weight.", "These states are calculated without spin–orbit coupling, which would split Cs 5p.", "The remaining notes are on the crystal's structure and ground state.", "The gap in r²SCAN+rVV10 is typically 20 to 30% too narrow, by our tests."], "structure": {"cell": {"a": 7.885, "b": 6.186, "c": 8.346}, "sites": [["Cs", "4c", 0.1768, 0.25, 0.1094], ["C", "4c", 0.1697, 0.25, 0.5605], ["N", "4c", 0.2845, 0.25, 0.4698], ["S", "4c", 0.0153, 0.25, 0.6906]], "relaxed_in": "r²SCAN+rVV10", "starting_structure": "a calculated one from the Materials Project"}, "values": {"filled_shells": {"Cs 5p": {"electrons_per_atom": 6.0, "centre_eV": -6.91, "lower_mark_eV": -7.2, "upper_mark_eV": -5.8}, "C 2p": {"electrons_per_atom": 2.2, "centre_eV": -3.63, "lower_mark_eV": -5.1, "upper_mark_eV": -3.3}, "N 2p": {"electrons_per_atom": 3.7, "centre_eV": -2.78, "lower_mark_eV": -4.8, "upper_mark_eV": -0.3}, "S 3p": {"electrons_per_atom": 4.4, "centre_eV": -1.66, "lower_mark_eV": -5.8, "upper_mark_eV": -0.1}}, "shares_within_0.3_eV_of_the_valence_band_top_percent": {"S 3p": 69, "N 2p": 28, "the rest": 2}, "shares_within_0.3_eV_of_the_conduction_band_bottom_percent": {"C 2p": 32, "N 2p": 23, "S 3p": 9, "the rest": 36}, "shares_of_the_highest_filled_state_percent": {"S 3p": 71, "N 2p": 27, "the rest": 2}, "shares_of_the_lowest_empty_state_percent": {"C 2p": 32, "N 2p": 23, "S 3p": 8, "the rest": 36}}, "ground_state": {"method": "r²SCAN+rVV10", "program": "our DFT code", "energy_above_hull_meV_per_atom": 9, "magnetic_order": "none"}, "notes_on_the_results": {"notes": ["The highest energy at which Cs 5p holds most of the states is −6.64 eV, and the next band begins 0.70 eV above that."]}, "run_times": {"this_property": ["Our DFT code, r²SCAN+rVV10 single point with density of states (16 atoms, 48 k-points, 441-point k-mesh for the density of states): 21 s on 16 vCPUs (AMD EPYC)."]}}